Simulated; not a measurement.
{"formula": "Rb3NaBe2F8", "space_group": "P-3m1", "property": "phonon spectrum", "method": {"name": "harmonic phonons by finite displacements in r²SCAN", "program": "Our DFT code for the forces and phonopy 4.13 for the interpolation, with our own scripts for the force constants and sums", "known_error": "In our tests of r²SCAN, 11 of 136 crystals with a measured structure had an imaginary mode, and in 7 crystals whose lowest mode was at 20i to 73i cm⁻¹, VASP's lay within 9 cm⁻¹ of it."}, "notes": ["The LO–TO splitting is from Born charges and ε∞ found by perturbation theory in our DFT code with r²SCAN.", "The optical frequencies at Γ are without the shift of the longitudinal modes.", "The zone's boundary is listed only where a wave doubles the cell.", "A negative frequency is an imaginary one.", "The remaining notes are on the crystal's structure and ground state.", "The gap of a halide in r²SCAN is typically 25 to 35% too narrow, by our tests."], "caution": "Some of these results are doubtful; see the notes after them.", "structure": {"cell": {"a": 5.722, "c": 7.452}, "sites": [["Rb", "1a", 0, 0, 0], ["Rb", "2d", "1/3", "2/3", 0.3232], ["Na", "1b", 0, 0, 0.5], ["Be", "2d", "1/3", "2/3", 0.7585], ["F", "2d", "1/3", "2/3", 0.9617], ["F", "6i", 0.1857, 0.8143, 0.6816]], "relaxed_in": "r²SCAN", "starting_structure": "a measured one from the Crystallography Open Database"}, "values": {"has_imaginary_modes": true, "most_imaginary_frequency_cm-1": -22, "most_imaginary_at": "K", "highest_frequency_cm-1": 952, "optical_frequencies_at_gamma_cm-1": [27, 27, 67, 67, 77, 77, 83, 92, 95, 95, 123, 136, 136, 138, 138, 144, 153, 160, 211, 211, 230, 258, 258, 264, 264, 381, 381, 384, 385, 385, 387, 556, 560, 757, 757, 762, 762, 885, 919], "highest_longitudinal_frequency_at_gamma_cm-1": 952, "frequencies_at_zone_boundary_cm-1": {"A": [-5, -5, 38, 38, 60, 60, 75, 75, 85, 97, 99, 99, 101, 111, 135, 135, 136, 136, 144, 153, 180, 213, 213, 253, 259, 259, 262, 262, 377, 377, 379, 388, 388, 389, 559, 560, 756, 756, 763, 763, 925, 949], "M": [21, 35, 45, 62, 65, 67, 75, 81, 86, 97, 103, 103, 114, 123, 131, 135, 141, 154, 165, 169, 170, 207, 214, 219, 250, 263, 271, 274, 376, 379, 381, 387, 397, 397, 552, 555, 755, 766, 779, 826, 888, 897], "L": [33, 44, 54, 65, 74, 78, 82, 85, 89, 98, 101, 103, 119, 123, 131, 131, 133, 157, 164, 167, 170, 208, 212, 216, 254, 260, 268, 283, 372, 376, 380, 383, 394, 395, 553, 555, 756, 764, 786, 803, 905, 907]}, "dispersion_cm-1": {"(ζ, 0, 0)": {"ζ = 0": [0, 0, 0, 27, 49, 67, 67, 77, 77, 83, 92, 95, 95, 123, 136, 138, 138, 144, 153, 159, 160, 211, 230, 235, 258, 264, 264, 275, 381, 381, 384, 385, 386, 387, 556, 560, 757, 757, 762, 833, 885, 919], "ζ = 1/4*": [29, 30, 40, 49, 64, 66, 76, 77, 78, 83, 95, 100, 101, 129, 130, 134, 141, 149, 156, 161, 164, 213, 220, 233, 254, 264, 268, 271, 377, 381, 383, 386, 390, 392, 554, 558, 755, 765, 768, 830, 885, 909], "ζ = 1/2": [21, 35, 45, 62, 65, 67, 75, 81, 86, 97, 103, 103, 114, 123, 131, 135, 141, 154, 165, 169, 170, 207, 214, 219, 250, 263, 271, 274, 376, 379, 381, 387, 397, 397, 552, 555, 755, 766, 779, 826, 888, 897]}, "(ζ, ζ, 0)": {"ζ = 0": [0, 0, 0, 27, 49, 67, 67, 77, 77, 83, 92, 95, 95, 123, 136, 138, 138, 144, 153, 159, 160, 211, 230, 235, 258, 264, 264, 275, 381, 381, 384, 385, 386, 387, 556, 560, 757, 757, 762, 833, 885, 919], "ζ = 1/3": [-22, 34, 34, 65, 65, 79, 81, 81, 88, 99, 106, 106, 113, 138, 138, 142, 144, 144, 158, 167, 167, 203, 215, 215, 257, 265, 265, 273, 377, 377, 384, 393, 393, 394, 553, 553, 768, 771, 771, 817, 892, 892], "ζ = 1/2": [21, 35, 45, 62, 65, 67, 75, 81, 86, 97, 103, 103, 114, 123, 131, 135, 141, 154, 165, 169, 170, 207, 214, 219, 250, 263, 271, 274, 376, 379, 381, 387, 397, 397, 552, 555, 755, 766, 779, 826, 888, 897]}, "(0, 0, ζ)": {"ζ = 0": [0, 0, 0, 27, 27, 67, 67, 77, 77, 83, 93, 95, 95, 136, 136, 138, 138, 144, 153, 157, 159, 211, 211, 258, 258, 264, 264, 264, 381, 381, 385, 385, 387, 387, 557, 560, 757, 757, 762, 762, 919, 952], "ζ = 1/4*": [16, 16, 25, 25, 51, 68, 68, 73, 73, 91, 96, 98, 98, 135, 136, 136, 137, 137, 144, 153, 174, 212, 212, 259, 259, 259, 263, 263, 379, 379, 382, 387, 387, 389, 558, 560, 757, 757, 763, 763, 922, 951], "ζ = 1/2": [-5, -5, 38, 38, 60, 60, 75, 75, 85, 97, 99, 99, 101, 111, 135, 135, 136, 136, 144, 153, 180, 213, 213, 253, 259, 259, 262, 262, 377, 377, 379, 388, 388, 389, 559, 560, 756, 756, 763, 763, 925, 949]}}, "density_of_states": {"bin_width_cm-1": 50, "percent_of_modes": [7, 19, 16, 8, 7, 10, 0, 14, 0, 0, 0, 5, 0, 0, 0, 8, 2, 1, 3], "percent_imaginary": "<0.1"}, "mean_frequency_cm-1": null, "zero_point_energy_meV_per_atom": null, "vibrational_entropy_J_per_K_mol_atoms": null, "isochoric_heat_capacity_J_per_K_mol_atoms": null}, "ground_state": {"method": "r²SCAN", "program": "our DFT code", "energy_above_hull_meV_per_atom": 0, "magnetic_order": "none"}, "notes_on_the_results": {"notes": ["The force constants are from frozen waves at 4 distinct wavevectors, on a superlattice that is at least 11 Å across. One more wave was calculated, where the interpolation was imaginary.", "There are imaginary modes at 2 of the 5 wavevectors that were calculated. The lowest calculated mode is 22i cm⁻¹ at K. It has 89% of its kinetic energy on F. F moves furthest. So the crystal would probably distort at 0 K, unless zero-point motion prevents it. Heat can make such a structure stable, which harmonic phonons can't show.", "The sums over the modes don't count as values, since they need every mode to be real. With every imaginary mode taken as a real one of the same size, the sums over the zone give a mean frequency of 290 cm⁻¹, a zero-point energy of 53.9 meV per atom, and at 298 K an entropy of 29.2 and a heat capacity of 20.4 J/(K·mol of atoms). The lowest gap in the spectrum runs from 180 to 203 cm⁻¹.", "The dispersion's lines are in the reciprocal axes of the conventional cell, and run from Γ up to the wave that doubles the primitive cell. A point with * is interpolated, which is least sure for the lowest branches, and can make a real mode imaginary. At ζ = 0 the longitudinal modes have their shift for that direction. Here the interpolation may well make the lowest modes too soft."]}, "run_times": {"this_property": ["Our DFT code, r²SCAN single point, 16 runs (14 atoms): from 8 s to 16 s (both of those: 4×4×4 k-mesh) on 4 vCPUs (AMD EPYC), summing to 3.7 min.", "Our DFT code, r²SCAN single point, 42 runs: from 9 s (28 atoms, 32 k-points) to 20 s (42 atoms, 3×3×3 k-mesh) on 16 vCPUs (AMD EPYC), summing to 8.8 min.", "Our DFT code, r²SCAN DFPT permittivity and Born charges with their ground state (14 atoms, 48 k-points, further k-points of its own for the field's response): 9 s on 16 vCPUs (AMD EPYC).", "phonopy, phonon spectrum and thermal properties from given force constants (14 atoms): 4 s on 4 vCPUs (AMD EPYC).", "phonopy, phonon density of states from given force constants (14 atoms): 4 s on 4 vCPUs (AMD EPYC).", "phonopy, phonon dispersion from given force constants (14 atoms): 2 s on 4 vCPUs (AMD EPYC).", "Together these used 2.6 vCPU-hours."]}}